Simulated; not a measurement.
{"formula": "CuGa2O4", "space_group": "P4_122", "property": "relaxed structure and formation energy", "method": {"name": "r²SCAN", "program": "dft", "known_error": "On oxides and halides in our tests, it missed measured formation enthalpies by 0.07 eV per atom and volumes by 1% on average. Its competing phases and elements may have used any of our builds. Put on one zero, their energies agreed within 0.13 meV per atom in nine of ten, but about one magnetic run in fifty ended in another state."}, "notes": ["A learned potential took the relaxation's first steps, and DFT finished it. No distortion of lower symmetry was looked for, except any that an order of spins or orbitals brings, so the crystal may be unstable against one.", "The hull is built from a list of measured and predicted phases of these elements, in the same method. Most of those were relaxed by a learned potential and then loosely by DFT, which in a few left the potential's cell as it was.", "In our tests the cohesive energies of 22 transition metals missed by 0.4 eV per atom on average, and a compound carries its elements' errors in proportion.", "A label such as Ga1 counts that element's sites, in the structure's order.", "The formation energy is relative to fcc Cu, α-Ga and O₂ molecules.", "Its gap is called direct or indirect in the zone of the magnetic cell, which is twice as large as the crystal's primitive cell and folds its bands.", "r²SCAN can choose the wrong magnetic order, or give one to a crystal that really has none."], "caution": "Some of these results are doubtful; see the notes after them.", "structure": {"cell": {"a": 5.744, "c": 8.684}, "sites": [["Cu", "4a", 0, 0.2407, 0], ["Ga", "4b", 0.5, 0.2415, 0], ["Ga", "4c", 0.2552, 0.2552, 0.375], ["O", "8d", 0.0149, 0.2569, 0.7391], ["O", "8d", 0.257, 0.4832, 0.9901]], "relaxed_in": "r²SCAN", "before_relaxation": {"source": "a calculated one from the Open Quantum Materials Database", "space_group": "P4_122", "cell": {"a": 5.795, "c": 8.578}, "sites": [["Cu", "4a", 0, 0.2389, 0], ["Ga", "4b", 0.5, 0.2403, 0], ["Ga", "4c", 0.2553, 0.2553, 0.375], ["O", "8d", 0.0146, 0.2567, 0.7404], ["O", "8d", 0.257, 0.4815, 0.991]]}}, "values": {"formation_energy_eV_per_atom": -1.67, "energy_above_hull_meV_per_atom": 41, "cohesive_energy_eV_per_atom": 4.66, "band_gap_eV": 1.13, "gap_is_direct": false, "least_direct_gap_eV": 1.14, "density_g_per_cm3": 6.19, "volume_Å3_per_atom": 10.23, "magnetic_order": "antiferromagnetic", "kind_of_order_is_decided_in_this_method": true, "net_moment_μB_per_formula_unit": 0.0, "dimensions_of_bonding": 3, "is_polar": false, "nearest_neighbours_Å": {"Ga–O": 1.84, "Cu–O": 1.97}, "neighbours": {"Cu": "6 O (2 at 1.97, 2 at 2.03 and 2 at 2.27 Å) [CuO₆ octahedron, uneven bonds, angles 84 to 98°]", "Ga1": "6 O (2 at 1.91, 2 at 1.97 and 2 at 2.09 Å) [GaO₆ octahedron, angles 84 to 94°]", "Ga2": "4 O (2 at 1.84 and 2 at 1.91 Å) [GaO₄ tetrahedron]", "O1": "2 Ga at 1.84 and 1.91 Å and 2 Cu at 1.97 and 2.27 Å", "O2": "3 Ga (1 at 1.91, 1 at 1.97 and 1 at 2.09 Å) and 1 Cu at 2.03 Å"}, "shortest_distances_of_other_pairs_Å": {"Cu–Ga": 2.87, "Cu–Cu": 2.92, "Ga–Ga": 3.02}, "lowest_mixture_of_other_formulas": [{"formula": "Ga2O3", "space_group": "C2/m", "share_of_atoms": 0.714, "formation_energy_eV_per_atom": -2.087, "structure_is_from": "the Materials Project"}, {"formula": "CuO", "space_group": "C2/c", "share_of_atoms": 0.286, "formation_energy_eV_per_atom": -0.771, "structure_is_from": "the Materials Project"}], "energy_above_that_mixture_meV_per_atom": 41}, "measured": ["Measured on CuGa2O4 (spinel, Fd-3m): density 6.17 g/cm³ (X-ray density).", "Measured on CuGa2O4 (Fd-3m): formation enthalpy -1228 kJ/mol (298 K).", "Measured on CuGa2O4 (amorphous): optical gap 3.59 eV (film, as-deposited by RF sputtering, not crystallized, Tauc plot)."], "notes_on_the_results": {"notes": ["Through its 6 O, Cu shares edges with 2 Cu and 4 Ga, and corners with 6 Ga. Through its 6 O, Ga1 shares edges with 4 Cu and 2 Ga, and corners with 6 Ga (Ga–O–Ga 122 to 127°). Through its 4 O, Ga2 shares corners with 6 Cu and 6 Ga (Ga–O–Ga 122 to 127°).", "Another structure of this formula, one from the Materials Project in space group Imma, lies 6 meV per atom below the crystal. That structure has a formation energy of −1.676 eV per atom and 10.2 Å³ per atom, and is listed with 14 atoms in its primitive cell. On its own mesh of k-points, that structure's gap is 0.8 eV in r²SCAN (a full calculation may find another magnetic order, and a gap that differs by about 1 eV).", "Without a U, the gap in r²SCAN of a compound with moments on an open d shell can be several times too narrow."]}, "run_times": {"relaxation_and_ground_state": ["The learned potential PET-MAD, first guess at the structure, which DFT may not use (28 atoms): 16 s on 4 vCPUs (AMD EPYC).", "r²SCAN single point, 3 runs (28 atoms): from 19 s (64 k-points, light settings) to 34 s (64 k-points, spin-polarised, light settings) on 4 vCPUs (AMD EPYC), summing to 82 s.", "r²SCAN single point, 11 runs (spin-polarised): from 13 s (28 atoms, 64 k-points, light settings) to 35 s (56 atoms, 96 k-points) on 16 vCPUs (AMD EPYC), summing to 3.9 min.", "r²SCAN relaxation, 2 runs (spin-polarised): 20 s (28 atoms, 64 k-points, 5 steps) and 77 s (56 atoms, 96 k-points, 6 steps) on 16 vCPUs (AMD EPYC).", "r²SCAN single point with band energies, 3 runs (56 atoms, 96 k-points, spin-polarised): from 56 s (bands at 12 k-points) to 2.7 min (bands at 62 k-points) on 16 vCPUs (AMD EPYC), summing to 5.5 min.", "Together these used 3.1 vCPU-hours."]}}